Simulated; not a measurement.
{"formula": "La5Ge2Bi", "space_group": "I4/mcm", "property": "orbital make-up of the electronic states", "method": {"name": "r²SCAN, with Löwdin's projections of the states", "program": "our DFT code", "known_error": "In our tests on 61 crystals, our DFT code and VASP agreed within 0.05 eV on a centre and 1 point on a share nine times in ten, but another choice of orbitals often changes a share by 10 to 60% of itself, and typically moves a centre by 0.1 eV, or by 0.3 for an early metal's d and 0.7 for a metal's p."}, "notes": ["Our DFT code projects the states on free atoms' orbitals, made orthogonal by Löwdin's method, and our own script averages over energy, so counts and shares are approximate.", "A shell's centre is the mean energy of the middle 80% of its filled states, over all its element's atoms, and its marks are the means around their 10% and 90% points. Its count includes its share of the bonds, so a formally empty shell has one too.", "Energies are from the Fermi level, and states are counted down to −12 eV, or −17 for La 5d, Ge 4s, Ge 4p, Bi 6s and Bi 6p. A shell may have gaps between its marks, so its centre is a mean and needn't be a level. Weight in a distant band can pull a mark far out, and the centre too.", "Densities of states are of both spins, and are converged to about 5%, except beside narrow peaks and in dips. Those at the Fermi level are averaged over about 0.1 eV, so beside a steep edge they take in its tail.", "The rest of the states lies in shells that aren't named, such as most elements' outer s, or in no orbital, as between the atoms. Most metals' empty p shells aren't projected on, so their neighbours' counts and shares take in part of that weight.", "The d shell of La is wide enough to take in part of the neighbours' states, so its weight in the filled states and at the Fermi level can be too high.", "The f shell of La is empty in the free atom, so its count is mixed in from other states, and its weight in the filled states and at the Fermi level depends much on the projection.", "These states are calculated without spin–orbit coupling, which would split Bi 6p.", "The remaining notes are on the crystal's structure and ground state.", "r²SCAN can give a metal moments that are too large, or that the real one lacks, and can choose the wrong order."], "values": {"filled_shells": {"La 5d": {"electrons_per_atom": 2.1, "centre_eV": -1.61, "lower_mark_eV": null, "upper_mark_eV": -0.2}, "La 4f": {"electrons_per_atom": 0.1, "centre_eV": -1.23, "lower_mark_eV": -3.5, "upper_mark_eV": -0.2}, "Ge 4s": {"electrons_per_atom": 1.4, "centre_eV": -7.86, "lower_mark_eV": -8.2, "upper_mark_eV": -7.0}, "Ge 4p": {"electrons_per_atom": 2.9, "centre_eV": -1.7, "lower_mark_eV": -2.8, "upper_mark_eV": -0.8}, "Bi 6s": {"electrons_per_atom": 1.6, "centre_eV": -10.88, "lower_mark_eV": -11.0, "upper_mark_eV": -10.7}, "Bi 6p": {"electrons_per_atom": 3.7, "centre_eV": -2.48, "lower_mark_eV": -3.2, "upper_mark_eV": -1.5}}, "states_at_the_fermi_level_per_eV_per_atom": 0.77, "mean_states_per_eV_per_atom_in_ranges_from_the_fermi_level": {"−1.5 to 0 eV": 0.73, "−0.3 to 0 eV": 0.8, "0 to 0.3 eV": 0.75, "0 to 1.5 eV": 1.15}, "shares_at_the_fermi_level_percent": {"La 5d": 78, "La 4f": 7, "Ge 4p": 7, "Bi 6p": 1, "the rest": 7}, "states_at_the_fermi_level_per_eV_per_atom_of_its_element": {"La 5d": 0.96, "La 4f": 0.089, "Ge 4s": 0.013, "Ge 4p": 0.2, "Bi 6s": 0.008, "Bi 6p": 0.083}}, "structure": {"cell": {"a": 8.388, "c": 14.485}, "sites": [["La", "4c", 0, 0, 0], ["La", "16l", 0.1545, 0.6545, 0.1393], ["Ge", "8h", 0.3491, 0.8491, 0], ["Bi", "4a", 0, 0, 0.25]], "relaxed_in": "r²SCAN", "starting_structure": "a calculated one from the Alexandria database"}, "ground_state": {"method": "r²SCAN", "program": "our DFT code", "energy_above_hull_meV_per_atom": 17, "magnetic_order": "ferromagnetic"}, "notes_on_the_results": {"notes": ["Part of La 5d lies far down, among the s bands, which pull its lower mark down to −5.2 eV, so that isn't given as a value.", "Within 1.5 eV of the Fermi level the density of states, per eV and atom and averaged over about 0.1 eV, is highest (2.12) at the upper end of that range. Within 1.5 eV of the Fermi level it is lowest (0.39) at −0.60 eV."]}, "run_times": {"this_property": ["Our DFT code, r²SCAN single point with density of states (16 atoms, 5×5×5 k-mesh, 9×9×9 k-mesh for the density of states, spin-polarised): 1.7 min on 16 vCPUs (AMD EPYC)."]}}